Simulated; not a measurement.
{"formula": "SiO2", "space_group": "Cmcm", "property": "band gap under pressure", "method": {"name": "r²SCAN, from cells of slightly less and more volume with the shape and atoms relaxed, at 0 K", "program": "dft", "known_error": "In our tests of r²SCAN on nine mostly stiff crystals without moments, the gap's dE/d ln V was on average 1.0 eV from the measured one and its dE/dP 7 meV per GPa, though a soft crystal's error per GPa can be many times that."}, "notes": ["The remaining notes are on the crystal's structure and ground state.", "The gap in r²SCAN is typically 20 to 30% too narrow, by our tests."], "caution": "Some of these results are doubtful; see the notes after them.", "structure": {"cell": {"a": 14.033, "b": 17.789, "c": 5.235}, "sites": [["Si", "4c", 0, 0.1221, 0.25], ["Si", "4c", 0, 0.7731, 0.25], ["Si", "8g", 0.2044, 0.0483, 0.25], ["Si", "8g", 0.2063, 0.7108, 0.25], ["O", "8d", 0.25, 0.25, 0], ["O", "8e", 0.2296, 0, 0], ["O", "8f", 0, 0.1743, 0.5002], ["O", "8g", 0.0923, 0.7197, 0.25], ["O", "8g", 0.0925, 0.0689, 0.25], ["O", "8g", 0.2312, 0.6229, 0.25]], "relaxed_in": "r²SCAN", "starting_structure": "a calculated one from the Materials Project"}, "values": {"gap_slope_with_pressure_meV_per_GPa": null, "gap_slope_with_log_volume_eV": null, "least_direct_gap_slope_with_log_volume_eV": null, "hydrostatic_bulk_modulus_GPa": 93.5}, "measured": ["Measured on SiO2 (rutile type, P42/mnm): bulk modulus 313 GPa (single crystal, single-crystal XRD compression).", "Measured on SiO2 (amorphous, fused silica): bulk modulus 37 GPa (298 K, adiabatic).", "Measured on SiO2 (P42/mnm): bulk modulus 300 GPa (polycrystal, ultrasonic velocities and Archimedes density)."], "ground_state": {"method": "r²SCAN", "program": "dft", "energy_above_hull_meV_per_atom": 20, "band_gap_eV": 6.17, "magnetic_order": "none"}, "notes_on_the_results": {"notes": ["With 2% less and more volume (steps of 0.02 in ln V), and the shape and atoms relaxed, the pressure changes by +1.88 and −1.86 GPa, which is a bulk modulus of 93.5 GPa. Each 1% of volume changes a by 0.52%, b by 0.23% and c by 0.25%.", "The r²SCAN gap changes by +4 meV when squeezed and by −21 meV when stretched. Those make no single slope. The squeezed side alone gives a dE/d ln V of −0.22 eV and the stretched side −1.04, and neither counts as a result.", "The least direct gap changes by +4 meV when squeezed and by −21 meV when stretched. Those make no single slope. The squeezed side alone gives a dE/d ln V of −0.21 eV and the stretched side −1.04, and neither counts as a result.", "Its elastic constants didn't settle whether the structure is mechanically stable, and these results are for it with its symmetry kept.", "The remaining notes are on the crystal's structure and ground state.", "The crystal lies 20 meV per atom above another structure of this formula, a measured one (COD 9005017) in space group P3_221."]}, "run_times": {"this_property": ["r²SCAN relaxation in a fixed cell, 6 runs (36 atoms, 72 k-points): from 23 s (3 steps) to 36 s (5 steps) on 16 vCPUs (AMD EPYC), summing to 2.8 min.", "r²SCAN single point with band energies, 3 runs (36 atoms, 16 k-points, bands at 32 k-points): 14 to 16 s each on 16 vCPUs (AMD EPYC), summing to 45 s.", "Together these used 56 vCPU-minutes."]}}